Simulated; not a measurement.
{"formula": "Cd4TeSe3", "space_group": "Pmm2", "property": "point defect", "of": {"defect": "Li on Cd's site", "site": ["Cd", "1b", 0, 0.5, 0.038]}, "method": {"name": "DD-RSH-CAM supercell at one k-point, with the atoms held where r²SCAN+rVV10 left them after a search in PBEsol, and corrected for its size", "program": "VASP 6.6.1, with our DFT code for the band gap and the permittivities, and pydefect 0.10.1 for the correction", "known_error": "Four deep acceptors' levels were 0.4 to 1.2 eV deeper than measured."}, "notes": ["Only the nearest neighbours are listed, so longer bonds may be left out.", "A shallow level's depth isn't the hybrid's own, since the model takes its mass and permittivity from the study in r²SCAN.", "The remaining notes are on the crystal's structure and ground state.", "Without spin–orbit coupling, a narrow gap in r²SCAN+rVV10 of a compound of Sb, Te, Hg or Tl can be too wide as well as too narrow.", "With spin–orbit coupling a gap in r²SCAN+rVV10 is usually too narrow, so it needn't be nearer the real one than the gap without."], "caution": "Some of these results are doubtful; see the notes after them.", "structure": {"cell": {"a": 4.391, "b": 8.786, "c": 6.187}, "sites": [["Cd", "1a", 0, 0, 0], ["Cd", "1b", 0, 0.5, 0.038], ["Cd", "2h", 0.5, 0.2616, 0.5377], ["Te", "1c", 0.5, 0, 0.2792], ["Se", "1d", 0.5, 0.5, 0.278], ["Se", "2g", 0, 0.2585, 0.7789]], "relaxed_in": "r²SCAN+rVV10", "starting_structure": "a calculated one from the Materials Project"}, "values": {"host_band_gap_eV": 1.7, "stable_charges": [0, -1], "transition_levels": [{"charges": "0/-1", "above_valence_band_eV": 0.05, "below_conduction_band_eV": 1.65, "kind": "shallow acceptor"}]}, "ground_state": {"method": "r²SCAN+rVV10", "program": "our DFT code", "energy_above_hull_meV_per_atom": 8, "magnetic_order": "none"}, "notes_on_the_results": {"notes": ["Charges from +1 to −1 were calculated, in a supercell of 48 atoms whose images lie 10.7 Å apart. There, at one mean-value k-point, away from Γ, VASP relaxed twelve defect structures with PBEsol, and then, with r²SCAN+rVV10, the best at each charge that the defect held. A relaxation stops, often at its first step in the second functional, once it is predicted to gain under 4 meV more in the first or 8 meV in the second, and that gain is counted. One that runs out of steps may have up to 50 meV left. The size correction (after Kumagai and Oba) uses a static permittivity of 10.1 to 10.2 by axis. Of three sites it is on the one that is lowest at a charge of −1, by 0.05 and 0.10 eV in PBEsol. Its other charges were started only there, and on another site its levels may differ.", "VASP then ran DD-RSH-CAM on three of the defect's structures and on the perfect cell, with the atoms held. Those are the states that were stable in r²SCAN or might become so, and the hybrid hasn't tested any other charge. The valence-band top is the perfect cell's highest level, moved by r²SCAN's step from its k-point to the true top, and the gap of 1.7 eV is DD-RSH-CAM's by our DFT code. These values leave out spin–orbit coupling, which narrows the ground state's gap by 0.12 eV. DD-RSH-CAM's share of exact exchange falls from 100% at short range to 15% at long range, which is the inverse of the crystal's electronic permittivity, and is half way between at 0.4 Å.", "As the Fermi level rises through the gap, the defect's charge goes from 0 to −1. (0/−1) is shallow: no deeper state of its hole was found, and a hydrogen-like model with a calculated band mass of 0.39 free-electron masses binds it by roughly 0.051 eV. No positive state was found to be stable in the gap (though the crossing (+1/−1) lies only 0.04 eV inside the valence band).", "Counting from the valence-band top, the study from r²SCAN+rVV10's energies, in HSE06's gap of 1.3 eV, has (0/−1) shallow, about 0.051 eV from the valence-band top by a hydrogen-like model.", "At a charge of −1, it has 4 Se at 2.57 Å, where Cd had 4 Se at 2.65 Å.", "In DD-RSH-CAM some of the charge is in a band at a charge of 0, so that state is left out.", "These further numbers aren't settled. A state at a charge of 0 isn't counted, since some of the charge is in a band. If it is counted, then by DD-RSH-CAM's own states, at +1, 0 and −1, (0/−1) lies 0.10 eV above the valence-band top. The energy of so spread a hole depends on the cell. At its one k-point, the perfect crystal's highest filled level lies 0.33 eV below the valence-band top, and the hole gains up to 0.24 eV by exchange with itself."]}, "run_times": {"this_property": ["Our DFT code, r²SCAN DFPT permittivity and Born charges with their ground state (8 atoms, 96 k-points, 350-point k-mesh for the density and further k-points of its own for the field's response): 79 s on 16 vCPUs (AMD EPYC).", "Our DFT code, RPA@r²SCAN dielectric matrix at one q-point with its ground state (8 atoms, 2 k-points, 996 empty bands, 150 eV screening cutoff): 17 s on 16 vCPUs (Intel Xeon).", "Our DFT code, DD-RSH-CAM single point (8 atoms, 90 k-points): 2.1 min on 16 vCPUs (AMD EPYC).", "Our DFT code, DD-RSH-CAM's screened stand-in single point with band energies (8 atoms, 90 k-points, bands at 1 k-point): 2.3 min on 16 vCPUs (AMD EPYC).", "Our DFT code, r²SCAN single point, 2 runs (8 atoms): 9 s (54 k-points) and 18 s (144 k-points) on 4 vCPUs (Intel Xeon 6975P-C).", "Our DFT code, r²SCAN single point with band energies, 3 runs (8 atoms): from 12 s (96 k-points, bands at 4 k-points) to 24 s (108 k-points, bands at 4 k-points) on 4 vCPUs, summing to 55 s.", "Our DFT code, HSE06 single point (8 atoms, 90 k-points): 1.7 min on 16 vCPUs (AMD EPYC).", "Our DFT code, r²SCAN DFPT Γ-point phonons, permittivity and Born charges with their ground state (8 atoms, 96 k-points, 350-point k-mesh for the density and further k-points of its own for the field's response): 2.7 min on 16 vCPUs (Intel Xeon).", "pydefect, finite-size charge corrections, 16 runs: 2 to 3 s each on 4 vCPUs (AMD EPYC), summing to 36 s.", "Its runs, timed or not, include those on the perfect crystal, and the semilocal search for the defect's structures."]}}